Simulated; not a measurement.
{"formula": "Hf2N", "space_group": "Pnnm", "property": "surface energy and work function", "of": {"face": "(0 1 0)", "termination": "half a plane of N, with Hf at 0.97 Å beneath it as cut"}, "method": {"name": "r²SCAN on a slab", "program": "dft", "known_error": "In our r²SCAN tests, work functions were 0.2 eV too low on average and up to 0.7 (37 faces of 16 crystals), and five elements' mean surface energies within 21% of measurement; compounds' are untested."}, "notes": ["The surface stress is rough: in our test on one face of a metal, it went from 0.8 to 1.9 N/m with the mesh and the thickness.", "The cut leaves half of one plane on each side, and a face that ends in a whole plane can have very different values.", "The cut breaks 35.8 Hf–Hf (3.09 to 3.40 Å) and 17.9 Hf–N (2.23 to 2.25 Å) bonds per nm², for the two new faces together.", "The slab is bare and stoichiometric. A learned potential (PET-OMat) chose its cut and starting positions, from which r²SCAN relaxed it. A reconstruction may have been missed, and no other thickness was tried.", "The values leave out spin–orbit coupling."], "structure": {"cell": {"a": 5.185, "b": 5.489, "c": 3.229}, "sites": [["Hf", "4g", 0.2689, 0.3227, 0], ["N", "2a", 0, 0, 0]], "relaxed_in": "r²SCAN", "starting_structure": "a calculated one from the Open Quantum Materials Database", "slab": {"atoms": 36, "thickness_A": 16.5, "surface_cell": {"a": 5.19, "b": 6.46, "gamma": 90.0}}}, "values": {"surface_energy_J_per_m2": 2.51, "work_function_eV": 3.94, "tensile_surface_stress_averaged_over_directions_N_per_m": 0.7, "outer_atoms_move_out_from_slab_middle_A": {"N": -0.55}}, "ground_state": {"method": "r²SCAN", "program": "dft", "energy_above_hull_meV_per_atom": 5, "magnetic_order": "none"}, "notes_on_the_results": {"notes": ["Another cut of this face gives 2.69 J/m²."]}, "run_times": {"this_property": ["The learned potential PET-OMat, first guess at the structure, which DFT may not use (6 atoms): 13 s on 4 vCPUs (AMD EPYC).", "The learned potential PET-OMat, screening and relaxations of candidate slabs, 4 runs (at most 112 atoms): from 25 s (1 face) to 3.1 min (14 faces) on 16 vCPUs, summing to 5.1 min.", "r²SCAN relaxation in a fixed cell, 5 runs (cell with vacuum): from 29 s (18 atoms, 84 k-points, 6 steps) to 70 s (36 atoms, 42 k-points, 7 steps) on 16 vCPUs, summing to 3.5 min.", "r²SCAN single point, 10 runs: from 10 s (12 atoms, 1,053 k-points) to 2.1 min (36 atoms, 81 k-points, cell with vacuum) on 16 vCPUs, summing to 7.6 min.", "Together these used 4.3 vCPU-hours.", "These runs were for 5 cuts of its faces together."]}}